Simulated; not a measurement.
{"formula": "K3Sc3HfS8", "space_group": "R-3m", "property": "effective masses", "method": {"name": "r²SCAN without spin–orbit coupling or phonons, as the bare bands' conductivity masses, averaged over each edge's carriers at 300 K", "program": "The DFT code and BoltzTraP2 26.3.1", "known_error": "In our tests against HSE06 with spin–orbit coupling, r²SCAN's mean masses were 8% off for the electrons of 12 semiconductors and 13% off for the holes of nine, which were mostly too light."}, "notes": ["A carrier's mass is the harmonic mean over directions.", "The distance to the next band is the least at one k-point, among the states within 0.1 eV of the edge.", "Spin–orbit coupling splits a degenerate valence top, and can make the holes' density-of-states mass lighter.", "The remaining notes are on the crystal's structure and ground state.", "The gap in r²SCAN is typically 20 to 30% too narrow, by our tests."], "structure": {"cell": {"a": 7.529, "c": 22.228}, "sites": [["K", "9d", 0.5, 0, 0.5], ["Sc", "9e", 0.5, 0, 0], ["Hf", "3a", 0, 0, 0], ["S", "6c", 0, 0, 0.2698], ["S", "18h", 0.1644, 0.8356, 0.0634]], "relaxed_in": "r²SCAN", "starting_structure": "a calculated one from the Alexandria database"}, "values": {"electron_mass_mₑ": 0.81, "electron_masses_by_direction_mₑ": {"in the ab plane": 0.65, "along c": 1.5}, "electron_density_of_states_mass_mₑ": 0.79, "effective_density_of_conduction_states_at_300_K_per_cm3": 1.8e+19, "conduction_bottom_at": "Γ", "distance_to_the_next_conduction_band_eV": 0.14, "hole_mass_mₑ": 0.72, "hole_masses_by_direction_mₑ": {"in the ab plane": 0.49, "along c": 13}, "hole_density_of_states_mass_mₑ": 1.9, "effective_density_of_valence_states_at_300_K_per_cm3": 6.6e+19, "valence_top_at": "Γ", "distance_to_the_next_valence_band_eV": 0.0}, "ground_state": {"method": "r²SCAN", "program": "dft", "energy_above_hull_meV_per_atom": 1, "magnetic_order": "none"}, "notes_on_the_results": {"notes": ["Two bands meet at the valence top, to within 5 meV."]}, "run_times": {"this_property": ["r²SCAN single point with band energies (15 atoms, 25 k-points, bands at 28 k-points): 13 s on 4 vCPUs (Intel Xeon).", "r²SCAN single point with band energies, 5 runs (15 atoms, 25 k-points): from 6 s (bands at 131 k-points) to 17 s (bands at 320 k-points) on 16 vCPUs, summing to 50 s.", "BoltzTraP2, band interpolation and Boltzmann transport (15 atoms, 5 bands, 314 irreducible k-points): 10 s on 4 vCPUs (Intel Xeon).", "Together these used 15 vCPU-minutes."]}}